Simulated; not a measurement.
{"series": "Al(CH3)3Cl* + RuCl3* → Al(CH3)2Cl* + Ru(CH3)Cl3*, on the clean faces of conductors", "what_changes": "the face", "about": "These values are gathered from the members' own records, and the series may have further members that aren't given here. A pair of members is compared in the methods that have both. The methods disagree on it if two put it in opposite orders, each by more than any stated margin, and it's otherwise too close to tell if one is within that margin. Signs are counted likewise. A percentage is null where the mean size is within the margin. Agreement between methods doesn't show that they're right.", "quantities": [{"quantity": "the reaction's energy, in eV"}, {"quantity": "the barrier, as the rise from the reactants to the highest of them, the top and the products, in eV", "methods_and_checks": ["Plane-wave PAW DFT. rev-vdW-DF2 made the structures and vibrations, from starts that learned potentials proposed, and r²SCAN+rVV10, optB88-vdW and RPBE are single points on those structures. optB88-vdW is close kin to rev-vdW-DF2, so their agreement shows little, and RPBE has no dispersion, so it binds large fragments too weakly. A star marks what is adsorbed. Each fragment is alone in its cell on a clean face, where a film that grows is crowded and rough. Energies are electronic, with no zero-point energy unless they say so. Against 15 barriers of small molecules on Ru, Rh, Ir and NiAl, derived from measurements (three are those of functionals that match molecular beams, one of them RPBE), the mean absolute error was 0.41 eV (46% of the mean size) in rev-vdW-DF2, 0.50 (55%) in r²SCAN+rVV10, 0.35 (39%) in optB88-vdW and 0.16 (18%) in RPBE. On average rev-vdW-DF2 put the 7 from the gas 0.56 eV (77%) too low, the 5 splittings on the surface 0.29 eV (31%) too low and the 3 recombinations 0.28 eV (22%) too high. In rev-vdW-DF2, 29 differences between them of over 0.2 eV (0.87 on average) were 58% off, and 86% had the right sign. So rev-vdW-DF2 missed our pass mark (0.2 eV and 25%, with differences under 50% off and 85% right in sign). RPBE met it. Trends between faces are barely tested. No measured case had a halogen, a precursor or a large ligand, or was on Mo or a silicide. In all 26 whole reactions that were checked against tabulated enthalpies (of metal halides, carbonyls and RuO₄), all four methods put the way from the gaseous precursor to the film too far uphill, by a mean 1.6 to 1.9 eV a molecule (47% to 57% of the mean size). Their spread doesn't show this error, and how it's shared among the steps is unknown."], "members": [{"member": "Ru(0001)", "note": "On the lowest proposed path DFT couldn't converge this step's saddle, so the barrier is only an estimate, which may be too high or too low. Al(CH3)3Cl* is 1.31 eV higher in rev-vdW-DF2 in the lowest pose found with no bond past the usual limit. ", "rev-vdW-DF2": 1.52, "r²SCAN+rVV10": 1.6, "optB88-vdW": 1.27, "RPBE": 1.34}, {"member": "RuAl(100)", "note": "On the lowest proposed path DFT couldn't converge this step's saddle, so the barrier is only an estimate, which may be too high or too low. RuCl3* is 0.34 eV higher in rev-vdW-DF2 in the lowest pose found with no bond past the usual limit. ", "rev-vdW-DF2": 1.14, "r²SCAN+rVV10": 0.95, "optB88-vdW": 1.12, "RPBE": 1.53}]}]}